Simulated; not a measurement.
{"formula": "Lu3HgN", "space_group": "Pm-3m", "property": "plasma frequency and Fermi velocity", "method": {"name": "r²SCAN", "program": "The DFT code and BoltzTraP2 26.3.1", "known_error": "In our tests on 28 metals, its plasma frequencies missed the measured ones by 13% in the median and were mostly too high, most of all in the magnets Fe and FeSn, at 1.7 and 2.6 times the measured."}, "notes": ["BoltzTraP2 interpolated the bands from 1240 irreducible k-points. The sums over the Fermi surface are at 300 K, without spin–orbit coupling. The plasma frequency is Drude's, unscreened. All electrons are taken to have one mean free path λ, which isn't calculated. Correlations that make electrons heavier are left out."], "caution": "Some of these results are doubtful; see the notes after them.", "structure": {"cell": {"a": 4.638}, "sites": [["Lu", "3c", 0, 0.5, 0.5], ["Hg", "1a", 0, 0, 0], ["N", "1b", 0.5, 0.5, 0.5]], "relaxed_in": "r²SCAN", "starting_structure": "a calculated one from the Alexandria database"}, "values": {"plasma_frequency_eV": 0.46, "rms_fermi_velocity_1e5_m_per_s": 1.55, "resistivity_times_mean_free_path_1e-16_ohm_m2": 378}, "ground_state": {"method": "r²SCAN", "program": "dft", "energy_above_hull_meV_per_atom": 16, "magnetic_order": "none"}, "notes_on_the_results": {"notes": ["On their own k-mesh, these sums have 0.069 states per eV and atom at the Fermi level.", "In this method it has few carriers, whose number rests on a slight overlap of the bands, so these figures are only rough.", "The remaining notes are on the crystal's structure and ground state.", "The crystal lies 16 meV per atom above another structure of this formula, one built by analogy with a form of La₃HgN, in space group I4/mcm.", "The ground state's bands, in r²SCAN, touch or overlap only slightly, and that functional can close a real gap."]}, "run_times": {"this_property": ["r²SCAN single point with band energies, 7 runs (5 atoms, 500 k-points): from 8 s (bands at 40 k-points) to 26 s (bands at 320 k-points) on 4 vCPUs (Intel Xeon), summing to 2.4 min.", "r²SCAN single point with band energies, 2 runs (5 atoms, 500 k-points): 15 s (bands at 489 k-points) and 22 s (bands at 1,240 k-points) on 16 vCPUs (Intel Xeon).", "BoltzTraP2, band interpolation and Boltzmann transport, 5 runs (5 atoms, 5 bands): from 3 s (85 irreducible k-points) to 18 s (1,240 irreducible k-points) on 4 vCPUs (AMD EPYC), summing to 34 s.", "Together these used 22 vCPU-minutes."]}}